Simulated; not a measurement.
{"material": "amorphous Hf₆₀Ti₃₅Lu₅ oxide", "family": "amorphous high-κ oxides", "design": {"base": "Hf", "second": "Ti", "second_percent": 35, "third": "Lu", "third_percent": 5, "fourth": null, "fourth_percent": 0, "nitrogen": 0}, "nominal_atomic_percent": {"Hf": 20.17, "Lu": 1.68, "O": 66.39, "Ti": 11.76}, "method": "The learned potential PET-MAD-S 1.6 cooled 6 melts of about 100 atoms (starting temperature 3900 to 4400 K) at 86 to 280 K/ps, with its pressure corrected to DFT's, to 45% of their starting temperature, and then to 300 K in a few ps. r²SCAN+rVV10 then relaxed each glass's atoms and volume at 0 K. Springs kept the hot anions from pairing. So fast a quench leaves more disorder than a real glass has, and the composition may really crystallise or unmix. VASP then calculated the cells in r²SCAN+rVV10 at one k-point, without spin. A cell counts as relaxed if no force is over 0.15 eV/Å. A learned potential proposes how the ions follow a strain or a field, and directions in which it slides are pinned. That can leave one cell's modulus a fifth too high. The moduli are Voigt's averages, an upper bound. Neighbours are counted within 1.32 times the cation's usual distance to its three nearest anions, and their means are over the cations. The mean bond length averages each kind of bond's median. The formation energy is from the elements' crystals and molecules, whose runs had their own cutoff and k-meshes, with no correction. The electrons' responses are plain r²SCAN's. The spectrum is of independent electrons on a finer mesh, with the empty bands raised by HSE06's shift. Tauc's line is fitted where α is 30,000 to 200,000 per cm, and no gap is given where it ends well below the cells' lowest transitions. The index is at 633 nm, from ε∞ in a finite field, with that spectrum's dispersion.", "check_against_measurements": {"summary": "Against measurements on dense films and bulk glasses of oxides and oxynitrides, this method's mean error, and its root-mean-square error in a change, were: density 1% low and 5% (45 cases); Young's modulus 18% low and 21% (29 cases); index 1% high and 3% (34 cases); dielectric constant κ 3% low and 37% (76 cases); Tauc gap 13% low and 23% (31 cases, and 1 with no value). Over amorphous materials of all sorts, they were 1% high and 2% for 50 bond lengths, and 1% high and 13% for 53 coordination numbers. No formation energy or thermal conductivity was compared.", "properties": {"density": {"bar": "met", "least_change_taken_as_resolved": "12%"}, "Young's modulus": {"bar": "missed, with an error in a change of 21% (23% among films), against a bar of 11% and 64% for predicting no change", "least_change_taken_as_resolved": "26%"}, "refractive index": {"bar": "missed, with an error in a change of 4.1% among films, against a bar of 3.5% and 19% for predicting no change", "least_change_taken_as_resolved": "7%"}, "dielectric constant κ": {"bar": "missed, with an error in a change of 37% (45% among films), against a bar of 15% and 90% for predicting no change", "least_change_taken_as_resolved": "57%"}, "Tauc gap": {"bar": "missed, with an error in a change of 23%, against a bar of 9% and 39% for predicting no change", "least_change_taken_as_resolved": "26%"}, "mean bond length": {"bar": "missed, with an error in a change of 2.7% among films, against a bar of 2% and 22% for predicting no change", "least_change_taken_as_resolved": "4%"}, "mean coordination number": {"bar": "missed, with an error in a change of 13% (15% among films), against a bar of 10% and 69% for predicting no change", "least_change_taken_as_resolved": "17%"}}}, "density_g_per_cm3": {"mean": 7.667, "standard_error": 0.066, "cells": 6}, "youngs_modulus_gpa": {"mean": 133.901, "standard_error": 6.976, "cells": 6}, "refractive_index": {"mean": 2.191, "standard_error": 0.015, "cells": 4}, "static_dielectric_constant": {"mean": 22.238, "standard_error": 1.464, "cells": 4}, "tauc_gap_ev": {"mean": 4.289, "standard_error": 0.054, "cells": 4}, "mean_coordination": {"mean": 6.198, "standard_error": 0.045, "cells": 6}, "mean_bond_length_angstrom": {"mean": 2.063, "standard_error": 0.004, "cells": 6}, "formation_energy_ev_per_atom": {"mean": -3.587, "standard_error": 0.004, "cells": 6}, "reuss_lower_bound_on_youngs_modulus_gpa": 109.143, "neighbours": {"Hf": {"O": {"number": 6.603, "median_distance_angstrom": 2.112}}, "Lu": {"O": {"number": 6.8, "median_distance_angstrom": 2.258}}, "O": {"Hf": {"number": 2.003, "median_distance_angstrom": 2.112}, "Lu": {"number": 0.17, "median_distance_angstrom": 2.258}, "Ti": {"number": 0.965, "median_distance_angstrom": 1.926}}, "Ti": {"O": {"number": 5.423, "median_distance_angstrom": 1.926}}}, "spectrum": {"note": "Near and below the gap it includes the defect states that so fast a quench leaves.", "photon_energy_ev": [3.3, 3.8, 4.3, 4.8, 5.3, 5.8, 6.3, 6.8, 7.3], "epsilon_2": [0.0, 0.0, 0.036, 0.529, 1.769, 2.935, 3.422, 3.749, 4.433]}, "notes_on_the_results": {"remarks": ["1 of the 6 melts showed Bragg peaks at first, and ended amorphous only when cooled again, faster.", "HSE06's highest filled and lowest empty levels at Γ, which may be a defect's, lie 4.11, 4.24, 4.32, 4.36 eV apart in the cells. It puts the six levels on each side of the gap 1.23 eV further apart, on average, than r²SCAN does.", "Tauc's line is fitted to the cells' mean r²SCAN spectrum of independent electrons, raised by that much, where α is 30,000 to 200,000 cm⁻¹. α first reaches 10,000 cm⁻¹ at 4.50 eV and 100,000 cm⁻¹ at 5.05 eV.", "The cells' own indices are 2.233, 2.186, 2.160, 2.184, and those cells' mean density is 7.647 g/cm³."]}, "run_times": ["melt and quench on the learned potential PET-MAD-S 1.6 (with VASP's single points, to correct its pressure), 6 runs (98 to 101 atoms): 8,720 to 18,555 s each on 4 vCPUs (AMD EPYC).", "r²SCAN+rVV10 relaxation in VASP, 6 runs (98 to 101 atoms): 823 to 5,444 s each on 16 vCPUs (AMD EPYC, Intel Xeon).", "r²SCAN response to a field in VASP, 4 runs (98 to 101 atoms): 2,016 to 2,716 s each on 16 vCPUs (AMD EPYC).", "r²SCAN+rVV10 force constants in VASP, 4 runs (98 to 101 atoms): 870 to 1,207 s each on 16 vCPUs (AMD EPYC, Intel Xeon).", "r²SCAN+rVV10 elastic constants in VASP, 6 runs (98 to 101 atoms): 1,502 to 3,693 s each on 16 vCPUs (AMD EPYC).", "HSE06 levels in VASP, 4 runs (98 to 101 atoms): 253 to 488 s each on 16 vCPUs (AMD EPYC, Intel Xeon).", "r²SCAN optical spectrum in VASP, 4 runs (98 to 101 atoms): 663 to 1,875 s each on 16 vCPUs (AMD EPYC, Intel Xeon)."]}